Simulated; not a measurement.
{"material": "amorphous SiO₂/largely crystalline HfO₂ with an oxide layer of 50% Dy and 50% Sr", "family": "dipole layers between amorphous silica and largely crystalline hafnia", "design": {"dopant": "Dy", "codopant": "Sr", "share": 50}, "added_cations_1e14_per_cm2": {"Dy": 3.63, "Sr": 3.63}, "method": "Learned potentials made this structure. NEP89 quenched the two films, and PET-MAD relaxed them, and then, with every mass set to 25 u, melted the middle of the stack at 5000 K, held it at 3200 K for 4.5 ps, cooled it to 1400 K in 9 ps and then to 100 K, and relaxed it. r²SCAN in our DFT code at 500 eV (PAW, Γ point, dipole correction) then relaxed it for up to 12 steps, towards 0.12 eV/Å. Atoms tagged 0 stayed where the potentials put them, and those tagged 2 moved as one body. The undoped stacks' and crystalline oxides' values were calculated beforehand in our DFT code, with the same PAW files. A threshold shift is the vacuum step of a blank, which is the same stack with a layer of HfO₂, less this stack's. The learned potential is poor for open 4f shells, so it melted Y in place of Dy, and only the DFT relaxation tells the two apart. There Dy is trivalent, with its 4f electrons held in the core, so their levels are left out of the gap.", "check_against_measurements": "This method missed its check: for six elements, differences between mean shifts were 0.32 V off, where 0.25 was allowed and predicting no change gives 0.44. That supports a large change's direction, and not its size. The other quantities are unchecked. Measured with Dy alone, in other stacks: about −0.25 V from a 1 nm cap, of which an unknown share reached the interface (Van Elshocht et al., Journal of Vacuum Science and Technology B 27, 209, 2009). Measured with Sr alone, in other stacks: the most negative of five caps of unknown dose (Kirsch et al., Applied Physics Letters, 2008), whose shifts were 0.25 to 0.6 V in size (Sivasubramani et al., VLSI Symposium 2007).", "limits": "There is no silicon channel, gate metal or fixed charge, and the layer was put at the interface by hand. The potentials have no explicit long-range electrostatics. PET-MAD's energies favour large dipoles more than r²SCAN's do, so it probably exaggerates differences between layers. The slab's free faces can set its gap. The melt's height is fixed by an assumed volume for each oxide, which the added thickness mostly repeats.", "note": "This is one small glass. Its step scatters from glass to glass by 0.6 to 1.2 V, depending on the layer, so only the mean of many is a prediction. A state's shares are as our DFT code divides it among the atoms, and another division would give other shares.", "caution": "Some of these results are doubtful; see the notes after them.", "zero_of_the_shifts": "The blank only adds HfO₂ to HfO₂, which should shift nothing, yet its vacuum step lies 0.26 ± 0.05 V from that of the stack with no layer, for an unknown cause. So the zero of these shifts is unsure by about that much, and those from the blank were mostly more negative than the measured ones.", "threshold_shift_of_all_cells_V": {"mean": -0.905, "standard_error": 0.085, "cells": 127, "mean_from_the_stack_with_no_layer": -0.65}, "left_out_of_the_mean_because": "the gap was under 0.2 eV", "r2SCAN": {"vacuum_step_hafnia_less_silica_eV": 0.319, "slab_gap_eV": 0.027, "highest_filled_state_shares": {"O": 0.94, "Si": 0.0, "Hf": 0.06, "Dy": 0.0, "Sr": 0.0}, "lowest_empty_state_shares": {"O": 0.36, "Si": 0.64, "Hf": 0.0, "Dy": 0.0, "Sr": 0.0}, "threshold_shift_V": -2.318, "largest_force_left_eV_per_angstrom": 0.09, "dopants": {"Dy": {"effective_coordination_number": 5.85, "oxygen_bond_angstrom": 2.269, "share_of_its_oxygens_on_Si": 0.36, "share_of_its_oxygens_on_Hf": 0.68}, "Sr": {"effective_coordination_number": 5.96, "oxygen_bond_angstrom": 2.601, "share_of_its_oxygens_on_Si": 0.55, "share_of_its_oxygens_on_Hf": 0.55}}, "Si_O_Si_bridges": 41, "oxygens_on_one_Si": 12, "O_O_bonds": 0}, "structure_from_the_learned_potentials": {"cell_angstrom": [10.5, 10.5, 29.0], "elements": "O O O O Si O O Si O O O Si O O Si O O Si O O O O O O O O O O Si O Si O Si O O Si O Si O O O O Si O Si O O Si O O Si Si Si O O Si O O O O O Si Si O Si Si O Si Si Si O O O O O O O O O O O Hf Hf O Hf Hf O O O O O O O O O O O O O Hf O Hf O Hf O O O Hf O O O O Hf O O O O O Hf O Hf O Hf Hf Hf Hf Hf Hf Hf Hf O O O Hf Hf O O Hf O O O Hf O Hf O Dy O Sr O O O Dy Sr Dy O O Sr O Sr O Dy O", "tags": "101111010100111100110011010010011000100010010101010101110000000101001001112111112221212111222121222222121211122211112212112111112122122222221112111111111111111111", "positions_angstrom": [[1.1, 1.982, 9.894], [8.316, 8.392, 5.401], [6.384, 4.805, 11.319], [1.615, 0.555, 12.046], [1.219, 2.078, 11.55], [10.169, 4.849, 13.206], [6.318, 6.711, 5.222], [6.448, 4.243, 12.84], [1.421, 1.264, 5.476], [3.795, 0.605, 10.305], [6.534, 1.057, 5.901], [5.37, 5.598, 5.914], [2.619, 8.751, 11.463], [4.526, 5.111, 9.453], [7.954, 7.198, 10.578], [2.43, 3.023, 12.084], [9.181, 1.003, 5.542], [1.27, 0.757, 8.773], [9.676, 2.951, 14.875], [10.25, 2.436, 12.197], [0.269, 9.429, 5.677], [5.67, 9.144, 5.709], [8.233, 7.352, 12.124], [3.199, 7.315, 9.235], [2.613, 5.385, 7.517], [3.099, 4.618, 14.144], [7.86, 4.992, 8.078], [8.038, 2.604, 7.259], [5.369, 5.845, 10.634], [3.978, 0.631, 5.677], [2.709, 4.539, 6.133], [9.1, 6.082, 10.077], [2.836, 7.212, 10.877], [3.137, 3.019, 6.43], [5.168, 0.045, 7.974], [8.206, 8.943, 8.301], [1.098, 9.91, 9.65], [0.126, 0.5, 6.06], [1.202, 4.577, 5.541], [2.591, 0.856, 7.846], [6.309, 5.564, 13.811], [9.595, 8.329, 7.722], [6.825, 8.054, 5.984], [4.25, 6.637, 11.521], [2.78, 1.459, 6.345], [6.318, 10.374, 10.543], [8.992, 4.563, 5.739], [6.968, 6.901, 14.568], [10.44, 6.802, 5.748], [7.839, 3.423, 12.99], [10.389, 5.257, 6.221], [1.243, 9.658, 11.262], [3.793, 6.082, 8.358], [10.427, 9.07, 11.936], [8.473, 6.676, 15.072], [9.484, 3.408, 13.36], [3.939, 5.173, 5.245], [8.042, 10.459, 7.736], [7.034, 8.044, 7.612], [0.086, 0.824, 7.672], [4.993, 6.322, 7.314], [9.786, 8.22, 6.107], [7.77, 4.099, 6.729], [8.303, 8.656, 9.879], [9.235, 4.966, 8.948], [5.104, 0.185, 9.6], [6.305, 4.276, 6.07], [5.329, 0.082, 6.351], [3.475, 3.285, 13.34], [7.97, 1.132, 6.624], [10.423, 5.112, 7.856], [1.509, 6.439, 11.22], [6.905, 6.603, 18.982], [3.938, 10.472, 16.446], [5.651, 6.958, 23.724], [9.634, 7.011, 20.17], [6.842, 3.532, 19.223], [7.272, 0.006, 19.868], [4.585, 10.476, 19.97], [1.299, 6.609, 18.966], [8.414, 1.707, 21.961], [1.694, 8.704, 23.35], [4.28, 10.455, 22.251], [2.415, 8.821, 19.562], [9.528, 3.457, 22.25], [5.762, 5.119, 19.655], [5.692, 5.202, 21.768], [3.526, 1.912, 14.227], [6.658, 8.433, 14.08], [2.093, 1.383, 18.919], [8.093, 6.953, 23.776], [2.842, 10.454, 23.774], [3.165, 5.205, 21.962], [3.164, 3.374, 16.543], [0.401, 6.957, 23.722], [3.886, 8.609, 14.617], [5.651, 3.454, 23.725], [0.444, 8.703, 21.765], [2.842, 3.454, 23.778], [1.693, 5.204, 23.35], [8.093, 10.454, 23.774], [6.946, 8.704, 23.351], [1.694, 9.233, 17.259], [1.694, 1.702, 23.35], [0.887, 7.374, 14.566], [0.442, 5.205, 21.764], [6.968, 1.287, 17.682], [3.195, 7.08, 18.566], [4.472, 6.911, 20.156], [3.165, 1.706, 21.961], [8.416, 8.704, 21.961], [8.413, 5.206, 21.96], [0.256, 1.885, 19.553], [9.548, 8.719, 18.026], [7.068, 9.119, 17.316], [4.478, 8.499, 17.854], [8.092, 3.456, 23.778], [5.692, 1.696, 21.768], [5.499, 9.161, 15.825], [0.441, 1.696, 21.766], [4.763, 1.812, 15.9], [4.415, 3.393, 20.156], [6.944, 1.703, 23.352], [10.366, 5.212, 19.449], [2.239, 8.242, 15.636], [0.412, 8.524, 19.517], [5.998, 1.668, 19.474], [8.425, 10.473, 18.259], [4.279, 3.456, 22.254], [3.234, 10.301, 18.339], [2.842, 6.954, 23.775], [5.693, 8.702, 21.768], [9.668, 1.555, 17.954], [9.53, 10.456, 22.249], [6.945, 5.204, 23.352], [3.165, 8.705, 21.961], [0.402, 3.456, 23.72], [4.28, 6.956, 22.251], [5.652, 10.456, 23.724], [0.401, 10.455, 23.722], [1.295, 3.795, 18.995], [3.156, 3.261, 18.502], [9.584, 3.444, 20.176], [9.53, 6.955, 22.249], [4.238, 5.179, 18.243], [10.437, 6.891, 12.691], [10.023, 10.435, 20.004], [8.0, 9.795, 12.412], [2.793, 6.574, 16.543], [9.496, 5.268, 17.685], [6.042, 6.904, 15.967], [5.994, 8.641, 19.535], [0.881, 4.843, 15.481], [4.494, 5.153, 15.826], [5.081, 3.37, 12.902], [6.444, 6.936, 10.076], [8.146, 3.211, 16.84], [5.866, 0.409, 14.861], [4.131, 10.43, 12.801], [5.867, 3.467, 15.873], [8.24, 7.108, 17.268], [4.499, 1.755, 18.071]]}, "structure_after_r2SCAN": {"cell_angstrom": [10.5, 10.5, 29.0], "elements": "O O O O Si O O Si O O O Si O O Si O O Si O O O O O O O O O O Si O Si O Si O O Si O Si O O O O Si O Si O O Si O O Si Si Si O O Si O O O O O Si Si O Si Si O Si Si Si O O O O O O O O O O O Hf Hf O Hf Hf O O O O O O O O O O O O O Hf O Hf O Hf O O O Hf O O O O Hf O O O O O Hf O Hf O Hf Hf Hf Hf Hf Hf Hf Hf O O O Hf Hf O O Hf O O O Hf O Hf O Dy O Sr O O O Dy Sr Dy O O Sr O Sr O Dy O", "tags": "101111010100111100110011010010011000100010010101010101110000000101001001112111112221212111222121222222121211122211112212112111112122122222221112111111111111111111", "positions_angstrom": [[1.08, 1.964, 9.856], [8.316, 8.392, 5.401], [6.438, 4.679, 11.147], [1.596, 0.426, 11.982], [1.2, 1.943, 11.504], [10.127, 4.653, 12.998], [6.318, 6.711, 5.222], [6.46, 4.028, 12.64], [1.421, 1.264, 5.476], [3.761, 0.542, 10.276], [6.534, 1.057, 5.901], [5.37, 5.598, 5.914], [2.581, 8.626, 11.435], [4.513, 5.047, 9.396], [7.913, 7.168, 10.555], [2.4, 2.896, 11.989], [9.181, 1.003, 5.542], [1.27, 0.757, 8.773], [9.677, 2.771, 14.717], [10.205, 2.225, 12.09], [0.269, 9.429, 5.677], [5.67, 9.144, 5.709], [8.182, 7.28, 12.094], [3.214, 7.293, 9.244], [2.613, 5.385, 7.517], [3.179, 4.41, 13.979], [7.86, 4.992, 8.078], [8.038, 2.604, 7.259], [5.376, 5.748, 10.58], [3.978, 0.631, 5.677], [2.709, 4.539, 6.133], [9.094, 6.026, 10.108], [2.828, 7.092, 10.873], [3.137, 3.019, 6.43], [5.168, 0.045, 7.974], [8.206, 8.943, 8.301], [1.097, 9.873, 9.601], [0.126, 0.5, 6.06], [1.202, 4.577, 5.541], [2.591, 0.856, 7.846], [6.322, 5.325, 13.626], [9.595, 8.329, 7.722], [6.825, 8.054, 5.984], [4.255, 6.509, 11.493], [2.78, 1.459, 6.345], [6.274, 10.255, 10.543], [8.992, 4.563, 5.739], [7.004, 6.65, 14.369], [10.44, 6.802, 5.748], [7.827, 3.182, 12.796], [10.389, 5.257, 6.221], [1.212, 9.538, 11.203], [3.793, 6.082, 8.358], [10.4, 8.926, 11.856], [8.526, 6.446, 14.818], [9.454, 3.221, 13.21], [3.939, 5.173, 5.245], [8.042, 10.459, 7.736], [7.034, 8.044, 7.612], [0.086, 0.824, 7.672], [4.993, 6.322, 7.314], [9.786, 8.22, 6.107], [7.77, 4.099, 6.729], [8.29, 8.613, 9.867], [9.235, 4.966, 8.948], [5.077, 0.119, 9.6], [6.305, 4.276, 6.07], [5.329, 0.082, 6.351], [3.528, 3.08, 13.17], [7.97, 1.132, 6.624], [10.423, 5.112, 7.856], [1.503, 6.294, 11.148], [6.903, 6.252, 18.696], [3.92, 10.172, 16.149], [5.648, 6.606, 23.432], [9.621, 6.674, 19.86], [6.844, 3.19, 18.96], [7.281, -0.32, 19.604], [4.601, 10.133, 19.696], [1.34, 6.281, 18.756], [8.411, 1.354, 21.67], [1.691, 8.351, 23.058], [4.277, 10.102, 21.959], [2.433, 8.521, 19.31], [9.525, 3.104, 21.959], [5.769, 4.782, 19.39], [5.689, 4.849, 21.476], [3.627, 1.688, 14.003], [6.647, 8.182, 13.926], [2.11, 1.062, 18.641], [8.09, 6.6, 23.485], [2.839, 10.102, 23.483], [3.162, 4.853, 21.671], [3.239, 3.053, 16.285], [0.398, 6.604, 23.43], [3.938, 8.276, 14.386], [5.648, 3.102, 23.434], [0.441, 8.35, 21.474], [2.839, 3.102, 23.486], [1.69, 4.852, 23.058], [8.09, 10.101, 23.483], [6.943, 8.351, 23.06], [1.734, 8.875, 17.081], [1.691, 1.35, 23.059], [0.908, 7.119, 14.397], [0.439, 4.853, 21.472], [6.959, 0.952, 17.404], [3.209, 6.759, 18.31], [4.49, 6.581, 19.872], [3.162, 1.353, 21.67], [8.413, 8.351, 21.67], [8.41, 4.853, 21.668], [0.27, 1.543, 19.271], [9.581, 8.405, 17.738], [7.084, 8.792, 17.096], [4.499, 8.193, 17.585], [8.09, 3.104, 23.486], [5.689, 1.344, 21.477], [5.528, 8.857, 15.637], [0.438, 1.343, 21.474], [4.842, 1.535, 15.709], [4.418, 3.055, 19.869], [6.942, 1.35, 23.061], [10.398, 4.872, 19.189], [2.298, 7.956, 15.417], [0.408, 8.19, 19.256], [6.01, 1.33, 19.233], [8.439, 10.147, 17.999], [4.276, 3.103, 21.963], [3.272, 10.004, 18.086], [2.839, 6.602, 23.484], [5.69, 8.35, 21.476], [9.694, 1.209, 17.664], [9.527, 10.103, 21.957], [6.942, 4.852, 23.061], [3.162, 8.352, 21.669], [0.399, 3.104, 23.428], [4.277, 6.604, 21.96], [5.649, 10.103, 23.432], [0.398, 10.102, 23.43], [1.292, 3.455, 18.663], [3.163, 2.928, 18.236], [9.596, 3.101, 19.872], [9.527, 6.603, 21.957], [4.243, 4.857, 17.977], [10.371, 6.722, 12.589], [10.013, 10.098, 19.718], [7.952, 9.73, 12.484], [2.816, 6.273, 16.3], [9.56, 4.966, 17.401], [6.111, 6.614, 15.781], [6.025, 8.296, 19.272], [0.923, 4.577, 15.327], [4.561, 4.878, 15.637], [5.09, 3.174, 12.614], [6.421, 6.879, 10.029], [8.178, 2.924, 16.685], [5.929, 0.115, 14.631], [4.172, 10.189, 12.698], [5.934, 3.186, 15.622], [8.287, 6.783, 17.045], [4.513, 1.414, 17.822]]}, "notes_on_the_results": {"known_limit": "Where our DFT code holds a lanthanide's 4f shell in the core, it uses pslibrary's PAW files with an added f projector. That projector was set by agreement with VASP, so a repeat in VASP isn't wholly independent. "}, "run_times": ["melt and quench of 2 cells with the learned potential PET-MAD, 64 runs (162 atoms): 2,756 to 5,917 s each on 4 vCPUs (AMD EPYC, Intel Xeon).", "r²SCAN relaxation in our DFT code, 128 runs (162 atoms): 117 to 657 s each on 16 vCPUs (AMD EPYC, Intel Xeon).", "HSE06 single point in our DFT code, 3 runs (162 atoms): 577 to 1,061 s each on 16 vCPUs (AMD EPYC, Intel Xeon)."]}